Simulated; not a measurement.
{"formula": "KAs4O6Cl", "space_group": "P6/mmm", "property": "Raman spectrum", "method": {"name": "harmonic modes at Γ, from force constants by displacements in r²SCAN+rVV10, and Born charges and Raman tensors by perturbation theory in r²SCAN, with Placzek's formula for a powder's areas at 532 nm and 300 K, off resonance", "program": "The DFT code, with our own scripts for the modes, their symmetries and their areas", "known_error": "In our tests on 40 insulators, half of 110 measured Raman lines were met within 1.4%, and nine in ten within 7%; the line of largest area was the one that is measured strongest in 8 of 10 crystals (whose spectra we took from memory), and no efficiency was set against a measured one."}, "notes": ["Strongest means of largest area. Widths aren't calculated, and a narrow line may stand taller.", "Only a few kinds of bond are examined in naming a mode's motion, so it may also stretch others.", "The remaining notes are on the crystal's structure and ground state.", "The gap in r²SCAN+rVV10 is typically 20 to 30% too narrow, by our tests."], "caution": "Some of these results are doubtful; see the notes after them.", "structure": {"cell": {"a": 5.237, "c": 8.738}, "sites": [["K", "1a", 0, 0, 0], ["As", "4h", "1/3", "2/3", 0.2933], ["O", "6i", 0.5, 0, 0.1814], ["Cl", "1b", 0, 0, 0.5]], "relaxed_in": "r²SCAN+rVV10", "starting_structure": "a measured one from the Crystallography Open Database"}, "values": {"lines_allowed_by_symmetry": 7, "strongest_line_cm-1": 692, "strongest_line_percent_of_area": 63, "strongest_line_efficiency_1e-9_per_cm_per_sr": 370, "total_efficiency_1e-9_per_cm_per_sr": 590, "lines": [{"frequency_cm-1": 24, "symmetry": "E1g", "area_percent_of_strongest": null, "kinetic_energy_and_motion": "As 76%, O 24%"}, {"frequency_cm-1": 100, "symmetry": "A1g", "area_percent_of_strongest": 4, "kinetic_energy_and_motion": "As 76%, O 24%"}, {"frequency_cm-1": 178, "symmetry": "E2g", "area_percent_of_strongest": 3, "kinetic_energy_and_motion": "As 72%, O 28%"}, {"frequency_cm-1": 304, "symmetry": "E1g", "area_percent_of_strongest": 20, "kinetic_energy_and_motion": "O 86%"}, {"frequency_cm-1": 554, "symmetry": "E2g", "area_percent_of_strongest": 24, "kinetic_energy_and_motion": "O 72%, As 28%; stretches As–O"}, {"frequency_cm-1": 583, "symmetry": "E1g", "area_percent_of_strongest": 8, "kinetic_energy_and_motion": "O 91%; stretches As–O"}, {"frequency_cm-1": 692, "symmetry": "A1g", "area_percent_of_strongest": 100, "kinetic_energy_and_motion": "O 76%, As 24%; stretches As–O"}], "optical_modes_by_where_symmetry_allows_them": {"Raman": "2A1g + 3E1g + 2E2g", "infrared": "3A2u + 4E1u", "neither Raman nor infrared": "2B1g + B1u + B2g + 2B2u + 2E2u"}, "mean_electronic_permittivity": 3.53}, "ground_state": {"method": "r²SCAN+rVV10", "program": "dft", "energy_above_hull_meV_per_atom": 0, "magnetic_order": "none"}, "notes_on_the_results": {"notes": ["Its lines under 50 cm⁻¹ aren't counted among the strongest, in the shares or in the efficiencies. They lie close to the laser's own line, and their areas go nearly as the inverse square of an unsure frequency. As calculated, and in percent of the strongest line above 50 cm⁻¹, the area is 59 at 24 cm⁻¹.", "In the vibration at 692 cm⁻¹, with the largest move of an atom taken as 0.1 Å, the first-order changes of length include +0.07 Å for As–O (1.80 Å long).", "In its harmonic spectrum, by frozen waves, a mode at Γ or on the zone's boundary is too soft, beside the calculation's noise, to be sure of its frequency or that it's real."]}, "run_times": {"this_property": ["r²SCAN+rVV10 finite-difference Γ-point phonons with their ground state (12 atoms, 75 k-points): 28 s on 16 vCPUs (AMD EPYC).", "r²SCAN DFPT permittivity and Born charges with their ground state (12 atoms, 75 k-points, further k-points of its own for the field's response): 8 s on 16 vCPUs (AMD EPYC).", "r²SCAN DFPT Raman tensors and χ⁽²⁾ with their ground state (12 atoms, 18 k-points, 144-point k-mesh for the density and further k-points of its own for the field's response): 30 s on 16 vCPUs (Intel Xeon).", "Together these used 18 vCPU-minutes."]}}